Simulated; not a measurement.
{"fragment": "OOH", "formula": "HO2", "covered_by": "Cl*, 6 in the cell, or 5.9 a nm²", "face": "Ru(0001)", "about": "Part of a network of reactions for the thermal atomic layer deposition of Ru on itself. The slab was cut from the crystal at rev-vdW-DF2's lattice (a = 2.711, c = 4.276 Å), and is 6.4 Å thick, with its lowest 50% of atoms held. In rev-vdW-DF2's tests of this slab with Cl, CO and an adatom, a finer k-mesh than the energies' moved an energy of adsorption by up to 0.01 eV (0.5%), a wider cell (where the site was the same) by 0.01 eV (0.6%), and more held layers by 0.07 eV (3.3%), where the percentages are of those energies' mean size.", "method": "Plane-wave PAW DFT in our DFT code. rev-vdW-DF2 made the structures and vibrations, from starts that learned potentials proposed, and r²SCAN+rVV10, optB88-vdW and RPBE are single points on those structures. optB88-vdW is close kin to rev-vdW-DF2, so their agreement shows little. RPBE has no dispersion, so it binds large fragments too weakly, to the slab and to each other. A star marks what is adsorbed. Energies are electronic, with no zero-point energy unless they say so. PET-MAD ran with D3 dispersion. The slab is Ru64, with its lowest 32 atoms held, in a cell of 1.02 nm² by 22.5 Å, with a dipole correction. Its k-mesh is 2×2 shifted for structures and 3×3 shifted for energies, which are extrapolated from a Gaussian smearing of 0.2 eV. Each energy had a search for lower electronic states. rev-vdW-DF2's also tested for a magnet, and the other methods have spin only where it found one. In a bond or a structure the slab's atoms are marked (s) and the layer's (l), and z is from the slab's highest atom under the layer alone. Atoms count as bonded within 1.22 times the sum of their covalent radii plus 0.1 Å, and hollows of different stacking aren't told apart. Wavenumbers are with the slab held still, so by the reduced mass the stretch of a bond to one of its atoms is too low, by up to about half where that atom is much the lighter. The layer is held still too, so the stretch of a heavy atom's bond to one of its light atoms can be several times too low. The layer's copies are spectators, and whatever the equation names is added to them. Every structure has that same count, which stay whole on the slab but are arranged anew, and its energy is taken against the layer alone, as its own search arranged it, which needn't be the lowest way. What is added can squeeze the spectators into the rest of a small cell, which can cost more than on a wide face at this coverage. Only a metal atom that is added, bare or in a complex, may bond to spectators, and not if one of its ligands is their like. Any other bond to one counts as another species, and so as another step. Whether such a layer would form, or last at a process's temperature, isn't tested here.", "the_layer_alone_in_rev-vdW-DF2": {"copies_by_their_bonds": {"Cl to 3 Ru": 4, "Cl to 2 Ru": 2}}, "known_errors": ["Against 9 binding energies of H, O and small molecules on Ru, Rh and Ir, derived from measurements, the mean absolute error was 0.33 eV (29% of the mean size) in rev-vdW-DF2, 0.49 (43%) in r²SCAN+rVV10, 0.33 (29%) in optB88-vdW and 0.29 (25%) in RPBE. In rev-vdW-DF2, all of them were too strong. RPBE's error is mostly that of NH₃ and two alkanes, which it binds too weakly or not at all. In rev-vdW-DF2, 7 differences between them of over 0.2 eV (0.61 on average) were 25% off, and 100% had the right sign. So rev-vdW-DF2 missed our pass mark (0.2 eV and 25%, with differences under 50% off and 85% right in sign). Trends between faces are barely tested. No measured case had a halogen, a precursor or a large ligand, or was on Mo or a compound.", "That check is of clean faces. Among spectators only two values were checked, water's binding among O on Ru and CO's barrier to burning among O on Rh (with 0.44 of a layer, against the measured 0.5), and the mean absolute error was 0.18 eV (20% of the mean size) in rev-vdW-DF2, 0.33 (37%) in r²SCAN+rVV10, 0.18 (21%) in optB88-vdW and 0.27 (30%) in RPBE. These are too few for a pass.", "A lower arrangement may exist. A fragment that is no step's reactant has seldom had such a start.", "Of 161 random states and tops on covered faces, a search twice as long from another seed found one lower by over 0.1 eV for 29 (18%), by 1.12 eV at most, and only a higher one for 25. It found one for 1 of the 2 that had none.", "In 14 random cases with no spin in the narrower cells, VASP's r²SCAN+rVV10 gave the saddles' heights over their two ends within 0.008 eV of this program's on average (1.0% of their mean size), and 0.04 eV at worst."], "search": "The learned potential PET-MAD relaxed 72 starts, and then 48 changes to the lowest. One more had DFT's state on the clean face, held while the spectators settled. Some were set aside, as it broke up (24 starts). Another learned potential relaxed the lowest again. DFT relaxed 6 of the proposed structures.", "reaction": "2 H2O(g) → OOH* + 1.5 H2(g)", "its_energy_eV": {"covered": {"rev-vdW-DF2": 3.15, "r²SCAN+rVV10": 3.33, "optB88-vdW": 2.99, "RPBE": 3.85, "range": "0.86 eV, 26% of their mean size (0.34 eV without RPBE)", "signs": "agree"}, "clean": {"rev-vdW-DF2": 2.63, "r²SCAN+rVV10": 2.83, "optB88-vdW": 2.52, "RPBE": 3.23}}, "rise_from_the_clean_face_eV": {"rev-vdW-DF2": 0.53, "r²SCAN+rVV10": 0.5, "optB88-vdW": 0.47, "RPBE": 0.61, "range": "0.14 eV, 27% of their mean size (0.06 eV without RPBE)", "signs": "agree"}, "in_rev-vdW-DF2": {"bonded": "O to 3 Ru", "bonded_on_the_clean_face": "O to 3 Ru", "bonds_to_the_slab_Å": {"O1–Ru(s)": [2.07, 2.15, 2.18]}, "own_bonds_Å": {"O1–O2": 1.51, "O2–H3": 0.99}, "bader_charge_e": -0.56, "bader_charges_e": {"O1": -0.58, "O2": -0.54, "H3": 0.56}, "work_function_eV": {"the_layer_alone": 5.26, "with_it": 5.49}, "wavenumbers_cm-1": "83 119 274 353 367 447 498 1301 3319", "to_the_nearest_spectators_Å": ["H3–Cl(l) 2.26", "O1–Cl(l) 3.40", "O1–Cl(l) 3.44"], "structure_Å": "O1 0.00 0.00 1.46; O2 -0.10 0.00 2.97; H3 -0.99 -0.44 3.05; Ru(s) 0.07 -1.63 0.06; Ru(s) -1.25 0.74 -0.02; Ru(s) 1.46 0.78 0.04; Cl(l) -2.90 -1.43 2.34; Cl(l) 0.13 -3.37 1.95; Cl(l) 2.96 1.68 1.96"}, "doubts": ["Some of these results are doubtful; see the notes after them."], "notes_on_the_results": {"doubts": ["In rev-vdW-DF2 5 of 6 starts of OOH* didn't stay as they were. The lowest of those became OH* + O*, 2.75 eV below the given state, which may be short-lived.", "OOH* on the clean face has no bond to the surface, but a Bader charge of -0.75 e in rev-vdW-DF2. The energy of such a transfer of charge depends on the cell's area, and these functionals tend to overstate it.", "In rev-vdW-DF2 1 of 3 starts of OOH* on the clean face didn't stay as they were. The lowest of those became OH* + O*, 3.61 eV below the given state, which may be short-lived."]}, "run_times": ["a search for a fragment's layers with the learned potential PET-MAD (77 atoms): 969 s on 16 vCPUs (AMD EPYC).", "anneals by molecular dynamics, and relaxations with a learned potential, and not DFT (70 atoms): 92 s on one shared H100.", "relaxations with a learned potential, and not DFT, 2 runs (70 to 73 atoms): 1 s each on one shared H100.", "rev-vdW-DF2 relaxation of a slab in our DFT code, 10 runs (70 to 73 atoms): 33 to 328 s each on 16 vCPUs (AMD EPYC, Intel Xeon).", "rev-vdW-DF2 single point on a slab in our DFT code, with a search for lower electronic states, 3 runs (70 to 73 atoms): 41 to 832 s each on 16 vCPUs (AMD EPYC, Intel Xeon).", "a search for a fragment's poses with the learned potential PET-MAD (67 atoms): 261 s on 16 vCPUs (AMD EPYC).", "a search for a fragment's poses among spectators with the learned potential PET-MAD (73 atoms): 328 s on 16 vCPUs (Intel Xeon).", "a search for spectators' places around a held fragment with the learned potential PET-MAD (73 atoms): 89 s on 16 vCPUs (AMD EPYC).", "r²SCAN+rVV10 single point on a slab in our DFT code, with a search for lower electronic states, 2 runs (70 to 73 atoms): 147 to 159 s each on 16 vCPUs (AMD EPYC, Intel Xeon).", "optB88-vdW single point on a slab in our DFT code, with a search for lower electronic states, 2 runs (70 to 73 atoms): 43 to 102 s each on 16 vCPUs (AMD EPYC).", "RPBE single point on a slab in our DFT code, with a search for lower electronic states, 2 runs (70 to 73 atoms): 26 to 40 s each on 16 vCPUs (AMD EPYC).", "rev-vdW-DF2 force constants of an adsorbate by finite differences in our DFT code (73 atoms): 245 s on 16 vCPUs (AMD EPYC)."]}